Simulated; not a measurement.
{"formula": "BAsO4", "space_group": "I-4", "property": "point defect", "of": {"defect": "B vacancy"}, "method": {"name": "r²SCAN supercell at one k-point, searched from several starting structures in PBEsol, corrected for its size, and set against HSE06's band edges", "program": "VASP 6.6.1, with our DFT code for the band edges and the permittivity, and pydefect 0.10.1 for the correction", "known_error": "This sort of defect wasn't checked systematically, but donors' levels deeper than 0.1 eV were 0.4 eV from measured ones on average, and anion vacancies' 0.6 eV, and localised holes were up to 0.8 eV too deep; formation energies were 0.5 eV off for Schottky and Frenkel pairs, nearly all in halides, and a like calculation of neutral oxygen vacancies was 0.8 eV off."}, "notes": ["Charges from +3 to −3 were calculated, in a supercell of 78 atoms whose images lie 10.0 Å apart. There, at one mean-value k-point, away from Γ, VASP relaxed 44 defect structures with PBEsol, and then, with r²SCAN, the best at each charge that the defect held. A relaxation stops, often at its first step in the second functional, once it is predicted to gain under 4 meV more in the first or 8 meV in the second, and that gain is counted. One that runs out of steps may have up to 50 meV left. The size correction (after Kumagai and Oba) uses a static permittivity of 5.1 to 6.0 by axis.", "The remaining notes are on the crystal's structure and ground state.", "The gap in r²SCAN is typically 20 to 30% too narrow, by our tests."], "caution": "Some of these results are doubtful; see the notes after them.", "values": {"host_band_gap_eV": 6.86, "stable_charges": [2, 1, 0, -1, -2, -3], "further_charges_may_be_stable": true, "transition_levels": [{"charges": "+2/+1", "above_valence_band_eV": 0.42, "below_conduction_band_eV": 6.44}, {"charges": "+1/0", "above_valence_band_eV": 2.34, "below_conduction_band_eV": 4.52}, {"charges": "0/-1", "above_valence_band_eV": 3.19, "below_conduction_band_eV": 3.67}, {"charges": "-1/-2", "above_valence_band_eV": null, "below_conduction_band_eV": null}, {"charges": "-2/-3", "above_valence_band_eV": 5.01, "below_conduction_band_eV": 1.85, "kind": "hole localised at the defect"}], "formation_energy_with_fermi_level_at_valence_band_top_eV": {"+3": 3.43, "+2": 3.08, "+1": 3.49, "0": 5.83, "-1": 9.02, "-2": 12.31, "-3": 17.32}, "formation_energy_with_fermi_level_in_mid_gap_eV": 5.45, "growth_for_these_energies": {"favours_the_defect": "most", "chemical_potentials_from_elements_at_0_K_eV": {"B": -5.04}, "in_equilibrium_with": ["O₂ gas at 1000 K and 1 bar", "solid AsO₂ from the Materials Project"]}, "opposite_growth": {"chemical_potentials_from_elements_at_0_K_eV": {"B": -4.22}, "in_equilibrium_with": ["solid B₂O₃ from the Materials Project", "solid As₂O₃ from the Materials Project"], "adds_to_formation_energy_eV": 0.82}, "unpaired_electrons": {"+2": 1, "+1": 0, "0": 1, "-1": null, "-2": 1, "-3": 0}, "capture_of_a_carrier": {"charge_before": 0, "captures": "electron", "zero_phonon_line_eV": 3.67, "relaxation_energy_eV": 1.65, "mean_phonon_energy_meV": 77, "huang_rhys_factor": null, "classical_barrier_to_nonradiative_capture_eV": 0.63, "emission_peak_if_radiative_eV": 2.03, "emission_width_at_300_K_eV": 0.88}}, "structure": {"cell": {"a": 4.486, "c": 6.813}, "sites": [["B", "2a", 0, 0, 0], ["As", "2c", 0, 0.5, 0.25], ["O", "8g", 0.1579, 0.2246, 0.1175]], "relaxed_in": "r²SCAN", "starting_structure": "a measured one from the Crystallography Open Database"}, "ground_state": {"method": "r²SCAN", "program": "our DFT code", "energy_above_hull_meV_per_atom": 0, "magnetic_order": "none"}, "notes_on_the_results": {"notes": ["Aligned by the mean electrostatic potential, HSE06's valence-band top lies 0.86 eV below r²SCAN's, and its conduction-band bottom 0.50 eV above r²SCAN's, whose gap is 5.50 eV with the supercell's settings. Unless it is said below, a deep level stays put while those edges move, so its depth changes by that edge's shift.", "The level (−1/−2) isn't settled, since if the localised hole comes out too deep, it comes out too near the valence band. The crossing (−1/−3) doesn't depend on that, and lies 4.15 eV above the valence-band top. At the level (−2/−3) the hole is localised on a pair of O that were 2.76 Å apart. Its energy is taken from the orbital that it empties, in the distorted cell with that orbital filled, since r²SCAN would spread it out, and moves with the valence-band top from r²SCAN to HSE06.", "At a charge of −3, its 4 nearest O (at first 1.47 Å away) move about 0.3 Å outwards. At a charge of −1, its 4 nearest O (at first 1.47 Å away) move by up to 0.3 Å outwards and 0.3 Å inwards, and two O have formed a bond of 1.46 Å. At a charge of 0, with one unpaired electron and 91% of the atoms' spin on two O, its 4 nearest O (at first 1.47 Å away) move by under 0.05 Å on average, and two O have formed a bond of 1.46 Å. At a charge of +1, its 4 nearest O (at first 1.47 Å away) move about 0.05 Å inwards, and 4 atoms have between them formed 2 O–O bonds of 1.46 Å. At a charge of +2, with one unpaired electron and 93% of the atoms' spin on two O, its 4 nearest O (at first 1.47 Å away) move by up to 0.1 Å outwards and 0.2 Å inwards, and 4 atoms have between them formed 2 O–O bonds of 1.33 to 1.47 Å. At a charge of −2 the defect has the localised hole. It is shared by two O, which close from 2.76 to 2.26 Å and hold 46% and 38% of its orbital.", "At a charge of +3 it or the atoms near it can rearrange, but the best such structure that was found misses being stable by 0.36 eV where it comes nearest: one O atom nearby moves 1.5 Å, into the empty site, and then has 2 O at 1.34 to 1.42 Å.", "At a charge of 0 the defect can capture an electron from the conduction-band bottom, which frees 3.67 eV. The atoms then move, by 11.7 amu^½ Å in mass-weighted distance, and give 1.65 eV to phonons, so the emission peaks at 2.03 eV. Of that relaxation, 0.36 eV is the correction for the cell's size, mostly for the ions' polarisation beyond it. The motion and its forces are only those within the cell. By the forces that set off that motion, the phonons' mean energy is 77 meV, and so the Huang–Rhys factor is 21. That makes the band 0.84 eV wide at half its height in the cold, and 0.88 eV at 300 K. The two states' parabolas cross 0.63 eV up, which is the classical barrier to capture without light. Any error in HSE06's gap passes into these energies. Stiff modes rule the phonons' mean energy, and far softer ones the atoms' motion, so that Huang–Rhys factor can't be trusted. The electron is taken from its band's edge, though by this method it first traps itself in this crystal, by 1.21 eV, which would lower the zero-phonon line by as much. In our tests in GaN, this method's emission peaks were 0.15 to 0.9 eV too low.", "At a charge of +1 at least one starting structure didn't settle, or rearranged the whole cell, and is left out. At a charge of −1 or above, the vacancy's holes can bond the anions around it in many ways. So further starting structures brought those anions together, or moved one towards the empty site. The most promising new structures, if any, were also relaxed in r²SCAN, and count where it finds them clearly lower. A still lower one isn't ruled out. The spin isn't settled, since with two unpaired electrons the charge of −1 lies only about 0.04 eV higher than with none.", "With the Fermi level at the valence-band top, As on B's site and a distant vacancy of As together cost 6.5 eV less, so there this vacancy may turn into such a pair. By this method a hole also traps itself in the perfect crystal, by 0.91 eV, so no more than the rest of its depth binds it to the defect.", "These numbers aren't settled, and are only for information. Counted from the valence-band top, the runs put the level (−1/−2) at 3.29 eV.", "O₂ is taken as no richer than at 1000 K and 1 bar, and all else is at 0 K. With the Fermi level less than 1.09 eV below the conduction-band bottom its energy is below zero, so it would form until it had pushed the Fermi level back.", "The size correction reaches 3.6 eV, so the energy at a charge of +3 and −3 is less sure. The level (+2/+1) lies inside r²SCAN's own valence band, and would leave the gap if it moved with that edge to HSE06's. The charge −2 may not be stable, since its hole moves with a band edge that may lie far beyond HSE06's. By this method, the last hole at a charge of +2 is bound hardly more deeply, if at all, than one that traps itself in the perfect crystal, which gains 0.91 eV with its self-interaction avoided. So it may belong or pass to the host, and that charge may not be stable. The charge −1 is stable by only 0.05 eV, which is within this method's error, so it may not be stable at all. Each charge's spin was chosen at a k-point that splits degenerate levels, and in PBEsol unless another came close there, so a higher one may be the true one. Only the nearest neighbours are listed, so longer bonds may be left out. HSE06 often makes so wide a gap too narrow, by a few tenths of an eV or, in the widest, by over 2 eV, so levels may lie further from one edge or both than is given, and one just inside the true gap may be missed. The edges' error also passes into the formation energies of charged states, and of those with a shallow or localised carrier.", "The remaining notes are on the crystal's structure and ground state.", "An estimate puts this formula's other structure higher. It rests on a stored DFT result in our DFT code's r²SCAN+rVV10, shifted by a fit to the scale of our DFT code's r²SCAN. Only the shift depends on a structure that a learned potential relaxed."]}, "run_times": {"this_property": ["Our DFT code, r²SCAN single point (6 atoms, 5×5×5 k-mesh): 4 s on 4 vCPUs (Intel Xeon 6975P-C).", "Our DFT code, HSE06 single point with band energies (6 atoms, 75 k-points, bands at 2 k-points): 12 s on 16 vCPUs (Intel Xeon).", "Our DFT code, r²SCAN single point with band energies (6 atoms, 7×7×7 k-mesh, bands at 4 k-points): 6 s on 4 vCPUs (Intel Xeon).", "Our DFT code, r²SCAN DFPT Γ-point phonons, permittivity and Born charges with their ground state (6 atoms, 5×5×5 k-mesh, further k-points of its own for the field's response): 17 s on 4 vCPUs (AMD EPYC).", "pydefect, finite-size charge corrections, 58 runs: 1 to 4 s each on 4 vCPUs, summing to 2.2 min.", "Its runs, timed or not, include those on the perfect crystal, and any on an element, but not those behind its hull of competing phases."]}}